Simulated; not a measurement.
{"what": "The least recoil energy that knocks H off a surface, as in sputtering and in the ion step of plasma atomic layer etching", "surface": "bare Ge(100), with buckled dimers (p(2×2)), then modified (added HF: 6 in the cell, or 4.7 per nm²)", "kick": "It's given to the H atom, along the outward normal.", "series": "Other records change the material, its ending, the modifier, its coverage, the kicked atoms or the angle.", "method": "Born–Oppenheimer molecular dynamics in plane-wave PAW DFT, with r²SCAN in VASP, a cutoff of 400 eV and no dipole correction. It has a shifted 2×2 mesh, Gaussian smearing of 0.08 eV, whose free energy it follows, and the PAW files F, Ge and H.", "search": "The kicked atoms are given one common velocity, and the rest start still, at 0 K. Velocity Verlet moves them on VASP's forces, with no thermostat and a time step that keeps each move under about 0.1 Å. As bonds stretch, the electrons are solved again from spin-polarised starts, and a lower state is taken. A trial near the threshold then goes back to about where that state became the lower. The energy that it still gains is added to the outward motion of the kicked atoms and their ligands. A trial ends once the leading atom has turned back, or has come clear, with whatever it carries, by 2.5 Å more than the covalent radii's sum and at least 4 Å, or by 0.8 Å less once it's over the whole slab and pulled by under 0.2 eV/Å. One that does neither in 1.6 ps or 700 steps, or that nears the slab's next image, counts as not leaving. One that is clear counts as leaving if it has energy to spare. That is its kinetic energy along the normal, less the binding that remains and the numerical drift of the total energy, of which a hot molecule, or one with atoms that weren't kicked, is charged only its rise's share. The binding comes from the slab and the fragment calculated apart, each neutral and as it stands. Kicks are tried until one that takes it off and one that doesn't lie within 6%. That assumes that a stronger kick never does less, which can fail where the atom runs into others or can take them with it. Where that seemed likely, a weaker kick was tried too.", "limits": "This is one site and one direction, and counts only the first flight. What leaves is taken to be neutral, and the electrons stay in their lowest state that was found. Their total spin is free to change, which a real flight may be too quick for, and would then cost more. There are no vibrations, which would spread the threshold, and no spin–orbit coupling, which would lower it for a heavy open-shell atom. It isn't the ion energy at which sputtering begins, since an ion passes on only part of its energy, and that has to be turned outwards.", "check_against_measurements": "Three thresholds in r²SCAN were checked against electron-beam damage. A threshold's largest part is the energy to free an atom, which was checked by 24 elements' cohesive energies, without zero-point or spin–orbit terms. In r²SCAN those are a mean of 0.36 eV (6%) off, and the differences between elements 0.51 eV (25%), of which 94% have the right sign. The three thresholds meet the marks that were set beforehand, but those differences miss theirs, of 20%, so a comparison between elemental solids is rough. Its bonds to other elements weren't checked.", "slab": "F₆Ge₅₆H₂₂, over 128 Å². The slab was cut from the bulk crystal, with 7 atomic layers and an H-capped back. The lowest 2 layers and their H are held. Of the surface before its modification: The p(2×2) buckling stands in for the real face's closely related c(4×2). The modified layer is the lowest, in r²SCAN+rVV10 in our DFT code, of those that learned potentials proposed after 10,852 trial structures. A plasma leaves a layer that is less ordered, and often thicker. Its lattice is r²SCAN+rVV10's, from our DFT code. Its free atoms were relaxed in r²SCAN in VASP, to a largest force of 0.03 eV/Å.", "threshold_in_r²SCAN": {"eV": 3.3, "between_eV": [3.21, 3.387], "found": "as the middle of those two kicks, to within 2.7%", "the_H_leaves_just_above_it_as": "H", "ratio_to_the_frozen_removal_energy": 1.01}, "the_kicked_atoms": {"about": "In r²SCAN, before the kick. Bonds are judged by distance, up to 1.25 times the covalent radii's sum, but none is counted between a compound's cations, and only one for an H on a non-metal. Bader's charges scatter by about 0.1 e between like atoms, and divide a bond between the host's own atoms unreliably.", "kicked_mass_Da": 1.0, "depth_of_the_H_under_the_highest_atom_Å": 0.16, "bonds_to_the_rest_Å": {"H–Ge": [1.53]}, "Bader_charges_e": {"the_kicked_H": -0.24, "mean_of_the_atoms_that_hold_it": {"Ge": 0.95}}, "the_slab's_gap_on_these_k_points_eV": 1.62}, "frozen_removal_energy": {"about": "The energy to take the kicked atoms far away with every atom frozen, theirs and the slab's, as single points on the r²SCAN structure. The slab and the free atoms are each neutral, and each the lowest that a few starting spins led to. The other methods start from r²SCAN's electronic states, and only rVV10 has long-range dispersion. Nothing relaxes, so it's more than a desorption energy.", "eV": {"r²SCAN": 3.28, "r²SCAN+rVV10": 3.3, "PBEsol": 3.22, "RPBE": 3.02, "HSE06": 3.25}, "the_methods": "agree that it costs energy", "spread_eV": 0.28, "spread_%_of_r²SCAN's": 8.6, "moments_in_r²SCAN_μB": {"free H": 1, "the slab that is left": 1.0}}, "trials_in_r²SCAN": [{"kick_eV": 3.21, "outcome": "the H turned back", "after_fs": 41, "steps_calculated": 39, "highest_rise_Å": 2.07, "gained_by_changes_of_spin_state_eV": 0.01, "drift_of_the_total_energy_%_of_the_kick": 0.1}, {"kick_eV": 3.387, "outcome": "H leaves", "after_fs": 19, "steps_calculated": 26, "highest_rise_Å": 2.18, "kinetic_energy_along_the_normal_eV": 0.16, "binding_that_remains_eV": 0.08, "spare_eV": 0.08, "gained_by_changes_of_spin_state_eV": 0.01, "drift_of_the_total_energy_%_of_the_kick": 0.2}, {"kick_eV": 4.893, "outcome": "H leaves", "after_fs": 10, "steps_calculated": 25, "highest_rise_Å": 2.14, "kinetic_energy_along_the_normal_eV": 1.69, "binding_that_remains_eV": 0.08, "spare_eV": 1.6, "gained_by_changes_of_spin_state_eV": 0.01, "drift_of_the_total_energy_%_of_the_kick": 0.1}], "the_slowest_flight_that_left": {"about": "In r²SCAN, after the kick of 3.387 eV. The rise, the kinetic energy and the pull are along the normal, for the centre of mass of the kicked atoms with any ligands that hung on them, less any that have broken away. Their moment is that within the PAW spheres, which hold only part of it.", "columns": ["fs", "rise_Å", "kinetic_energy_eV", "the_cell's_potential_energy_eV", "pull_back_eV_per_Å", "moment_μB"], "rows": [[2.25, 0.53, 2.24, 1.15, 2.93, 0.0], [5.37, 1.05, 0.92, 2.47, 1.66, 0.24], [10.31, 1.57, 0.38, 2.99, 0.61, 0.34], [16.32, 2.0, 0.2, 3.16, 0.26, 0.37]], "hardest_pull_eV_per_Å": 2.93, "at_a_rise_of_Å": 0.53, "as_H_comes_clear": {"angle_from_the_normal_deg": 7, "kinetic_energy_of_its_sideways_motion_eV": 0.0, "kinetic_energy_of_the_slab_eV": 0.04, "largest_move_of_an_atom_of_the_slab_Å": 0.04}}, "least_energy_of_a_particle_that_could_give_the_kick": {"about": "By the kinematics of one elastic head-on collision, from the r²SCAN threshold. They hold only for one direct hit from behind the atom, as by an electron that has crossed a thin foil, and aren't thresholds for a plasma's ions.", "an_ion_eV": {"He": 5.13, "Ne": 18.2, "Ar": 34.4, "Kr": 70.2, "Xe": 109.0}, "an_electron_keV": 1.51}, "tests_of_the_method": {"The frozen removal energy in r²SCAN on a Γ-centred 3×3 mesh": {"eV": 3.28, "difference_eV": 0.0, "difference_%": 0.0}}, "structure": {"about": "In Å, with atoms counted from 0.", "cell": [[11.313, 0.0, 0.0], [0.0, 11.313, 0.0], [0.0, 0.0, 24.9]], "symbols": ["Ge", "Ge", "Ge", "Ge", "Ge", "Ge", "Ge", "Ge", "Ge", "Ge", "Ge", "Ge", "Ge", "Ge", "Ge", "Ge", "H", "H", "H", "H", "H", "H", "H", "H", "H", "H", "H", "H", "H", "H", "H", "H", "Ge", "Ge", "Ge", "Ge", "Ge", "Ge", "Ge", "Ge", "Ge", "Ge", "Ge", "Ge", "Ge", "Ge", "Ge", "Ge", "Ge", "Ge", "Ge", "Ge", "F", "H", "H", "F", "F", "H", "Ge", "Ge", "Ge", "Ge", "Ge", "Ge", "Ge", "Ge", "Ge", "Ge", "Ge", "Ge", "Ge", "Ge", "Ge", "Ge", "Ge", "Ge", "Ge", "Ge", "F", "H", "H", "F", "F", "H"], "positions": [[8.485, 5.657, 2.938], [0.0, 8.485, 2.938], [8.485, 0.0, 2.938], [0.0, 2.828, 2.938], [2.828, 5.657, 2.938], [5.657, 8.485, 2.938], [2.828, 0.0, 2.938], [5.657, 2.828, 2.938], [9.899, 4.243, 4.352], [1.414, 7.071, 4.352], [9.899, 9.899, 4.352], [1.414, 1.414, 4.352], [4.243, 4.243, 4.352], [7.071, 7.071, 4.352], [4.243, 9.899, 4.352], [7.071, 1.414, 4.352], [7.63, 4.815, 2.007], [9.34, 6.498, 2.007], [0.842, 9.34, 2.007], [10.472, 7.63, 2.007], [7.648, 10.459, 2.0], [9.322, 0.855, 2.0], [10.459, 1.992, 2.0], [0.855, 3.665, 2.0], [1.992, 4.802, 2.0], [3.665, 6.511, 2.0], [4.802, 7.648, 2.0], [6.511, 9.322, 2.0], [1.974, 10.472, 2.007], [3.683, 0.842, 2.007], [4.815, 1.974, 2.007], [6.498, 3.683, 2.007], [0.025, 5.632, 5.772], [2.834, 8.479, 5.751], [11.315, -0.001, 5.753], [2.802, 2.855, 5.768], [1.416, 4.241, 7.283], [4.245, 7.069, 7.171], [1.418, 9.894, 7.148], [4.24, 1.416, 7.101], [2.875, 5.703, 8.672], [5.611, 8.439, 8.672], [2.853, 0.021, 8.514], [5.635, 2.803, 8.515], [4.356, 4.253, 10.012], [7.061, 6.957, 10.01], [4.154, 9.914, 10.012], [7.057, 1.502, 10.011], [6.202, 5.112, 11.351], [8.525, 8.443, 11.257], [5.678, -0.02, 11.307], [7.962, 3.351, 11.327], [8.316, 8.627, 12.991], [8.36, 2.952, 12.762], [5.787, -0.13, 12.828], [7.081, 9.891, 11.089], [9.885, 7.098, 11.641], [5.791, 5.523, 12.776], [-5.632, -0.024, 5.772], [-2.823, 2.823, 5.751], [5.658, -5.658, 5.753], [-2.855, -2.802, 5.768], [-4.241, -1.416, 7.283], [-1.411, 1.412, 7.171], [-4.239, 4.238, 7.148], [-1.417, -4.241, 7.1], [-2.781, 0.046, 8.672], [-0.046, 2.782, 8.672], [-2.803, -5.636, 8.514], [-0.022, -2.854, 8.515], [-1.301, -1.404, 10.012], [1.405, 1.3, 10.01], [-1.502, 4.257, 10.012], [1.4, -4.154, 10.011], [0.545, -0.545, 11.351], [2.868, 2.787, 11.257], [0.021, -5.676, 11.307], [2.305, -2.306, 11.327], [2.659, 2.971, 12.991], [2.703, -2.704, 12.762], [0.13, -5.787, 12.828], [1.424, 4.234, 11.089], [4.228, 1.441, 11.641], [0.134, -0.134, 12.776]], "held_atoms": [0, 1, 2, 3, 4, 5, 6, 7, 8, 9, 10, 11, 12, 13, 14, 15, 16, 17, 18, 19, 20, 21, 22, 23, 24, 25, 26, 27, 28, 29, 30, 31], "kicked_atoms": [54], "direction_of_the_kick": [0, 0, 1], "moves_of_over_0.2_Å_by_the_end_of_the_trial_at_3.387_eV": {"H 54": [-0.08, 0.09, 2.17]}}, "run_times": ["r²SCAN relaxation in VASP (84 atoms): 684 s on 32 vCPUs (AMD EPYC).", "single point in VASP (r²SCAN), 6 runs (83 to 84 atoms): 46 to 504 s each on 32 vCPUs (AMD EPYC, Intel Xeon).", "single points of a free atom or molecule in VASP, in several spin states (r²SCAN) (1 atoms): 19 s on 16 vCPUs (Intel Xeon).", "a leg of a r²SCAN trajectory in VASP, 3 runs (84 atoms): 1,832 to 3,855 s each on 32 vCPUs (AMD EPYC).", "single points in VASP (r²SCAN, r²SCAN+rVV10, PBEsol, RPBE), 2 runs (83 to 84 atoms): 218 to 344 s each on 32 vCPUs (AMD EPYC, Intel Xeon).", "single points of a free atom or molecule in VASP, in several spin states (r²SCAN, r²SCAN+rVV10, PBEsol, RPBE) (1 atoms): 44 s on 16 vCPUs (Intel Xeon).", "r²SCAN single point in VASP, with Bader's charges by critic2 (84 atoms): 130 s on 32 vCPUs (AMD EPYC).", "single points in VASP (r²SCAN, HSE06), 2 runs (83 to 84 atoms): 939 to 2,710 s each on 32 vCPUs (AMD EPYC).", "single points of a free atom or molecule in VASP, in several spin states (r²SCAN, HSE06) (1 atoms): 64 s on 16 vCPUs (AMD EPYC)."]}